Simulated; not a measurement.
{"formula": "Cr5B2P", "space_group": "I4/mcm", "property": "surface energy and work function", "of": {"face": "(1 0 1)", "terminations": ["P, with Cr at 0.29 Å beneath it as cut", "Cr, with B at 0.37 Å beneath it as cut"]}, "method": {"name": "r²SCAN on a slab", "program": "dft", "known_error": "In our r²SCAN tests on four faces of Fe and Ni, work functions were 0.25 to 1.0 eV too low, and Fe's mean surface energy matched measurement; other magnets' are untested."}, "notes": ["The surface stress is rough: in our test on one face of a metal, it went from 0.8 to 1.9 N/m with the mesh and the thickness.", "The moments are sizes, for each element's outermost atoms, however deep those lie. Each is within a sphere whose radius is about 0.4 of its atom's shortest bond, so a change in that bond at the face changes the value by that alone.", "The slab's two sides differ, so its energy and stress are their means, and any pair of numbers is in the order of the terminations.", "The slab is bare and stoichiometric. A learned potential (PET-OMat) chose its cut and starting positions, from which r²SCAN relaxed it, with its middle held. A reconstruction may have been missed, and no other thickness was tried.", "The remaining notes are on the crystal's structure and ground state.", "r²SCAN puts the magnetic metals Cr, Fe and Co too low in energy beside many of their compounds, so one that has been made can seem unstable, most of all where that element is among its competing phases.", "r²SCAN can give a metal moments that are too large, or that the real one lacks, and can choose the wrong order."], "caution": "Some of these results are doubtful; see the notes after them.", "structure": {"cell": {"a": 5.594, "c": 10.284}, "sites": [["Cr", "4c", 0, 0, 0], ["Cr", "16l", 0.171, 0.671, 0.138], ["B", "8h", 0.3835, 0.8835, 0], ["P", "4a", 0, 0, 0.25]], "relaxed_in": "r²SCAN", "starting_structure": "a calculated one from the Materials Project", "slab": {"atoms": 48, "thickness_A": 14.7, "surface_cell": {"a": 5.59, "b": 6.49, "gamma": 115.5}}}, "values": {"mean_surface_energy_J_per_m2": 2.75, "work_function_eV": [4.63, 4.21], "mean_tensile_surface_stress_averaged_over_directions_N_per_m": 0.8, "outer_atoms_move_out_from_slab_middle_A": [{"P": -0.04}, {"Cr": 0.07}], "moment_within_spheres_of_topmost_atoms_μB": [{"Cr": 2.76}, {"Cr": 3.06}], "their_moment_within_spheres_in_the_crystal_μB": [{"Cr": 1.29}, {"Cr": 1.29}]}, "ground_state": {"method": "r²SCAN", "program": "dft", "energy_above_hull_meV_per_atom": 11, "magnetic_order": "ferrimagnetic", "kind_of_order_is_decided_in_this_method": false}, "notes_on_the_results": {"notes": ["The slab was started in the crystal's magnetic order, and no other was tried, but the spins of some Cr atoms near a face turned over.", "The cut breaks 42.8 Cr–Cr (2.51 to 2.99 Å), 24.4 Cr–B (2.17 to 2.24 Å) and 15.3 Cr–P (2.37 to 2.57 Å) bonds per nm², for the two new faces together.", "Another cut of this face, which the learned potential puts about as low or lower, wasn't calculated to the end or failed a check.", "The remaining notes are on the crystal's structure and ground state.", "The magnetic order is undecided, since the lowest states are too close to rank with confidence."]}, "run_times": {"this_property": ["The learned potential PET-OMat, first guess at the structure, which DFT may not use (16 atoms): 11 s on 4 vCPUs (AMD EPYC).", "The learned potential PET-OMat, screening and relaxations of candidate slabs, 3 runs (at most 96 atoms): from 61 s (1 face) to 3.0 min (13 faces) on 16 vCPUs, summing to 5.3 min.", "r²SCAN relaxation in a fixed cell, 6 runs (spin-polarised, cell with vacuum): from 57 s (32 atoms, 49 k-points, 6 steps) to 29 min (96 atoms, 28 k-points, 16 steps) on 16 vCPUs (AMD EPYC), summing to 58 min.", "r²SCAN single point, 11 runs (spin-polarised): from 50 s (32 atoms, 100 k-points, cell with vacuum) to 10 min (96 atoms, 50 k-points, cell with vacuum) on 16 vCPUs (AMD EPYC), summing to 31 min.", "Together these used 25 vCPU-hours.", "These runs were for 6 cuts of its faces together."]}}